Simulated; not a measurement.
{"formula": "Fe2N", "space_group": "P-31m", "property": "surface energy and work function", "of": {"face": "(1 1 -2 1)", "terminations": ["N, with 3 Fe at 0.93 Å beneath it as cut", "3 Fe, with 2 N at 0.12 Å beneath it as cut"]}, "method": {"name": "r²SCAN on a slab", "program": "dft", "known_error": "In our r²SCAN tests on four faces of Fe and Ni, work functions were 0.25 to 1.0 eV too low, and Fe's mean surface energy matched measurement; other magnets' are untested."}, "notes": ["The slab was started in the crystal's magnetic order, and no other was tried at the face.", "The surface stress is rough: in our test on one face of a metal, it went from 0.8 to 1.9 N/m with the mesh and the thickness.", "The moments are sizes, for each element's outermost atoms, however deep those lie. Each is within a sphere whose radius is about 0.4 of its atom's shortest bond, so a change in that bond at the face changes the value by that alone.", "The cut breaks 48.5 Fe–Fe (2.57 to 2.88 Å) and 16.2 Fe–N (1.94 to 2.00 Å) bonds per nm², for the two new faces together.", "The slab's two sides differ, so its energy and stress are their means, and any pair of numbers is in the order of the terminations.", "The slab is bare and stoichiometric. A learned potential (PET-OMat) chose its cut and starting positions, from which r²SCAN relaxed it, with its middle held. A reconstruction may have been missed, and no other thickness was tried.", "The remaining notes are on the crystal's structure and ground state.", "r²SCAN can give a metal moments that are too large, or that the real one lacks, and can choose the wrong order."], "caution": "The crystal's structure or ground state is in some doubt; see the notes after the results.", "structure": {"cell": {"a": 4.902, "c": 4.362}, "sites": [["Fe", "6k", 0.3426, 0, 0.2384], ["N", "1a", 0, 0, 0], ["N", "2d", "1/3", "2/3", 0.5]], "relaxed_in": "r²SCAN", "starting_structure": "a calculated one from the Materials Project", "slab": {"atoms": 45, "thickness_A": 10.5, "surface_cell": {"a": 6.61, "b": 6.61, "gamma": 82.6}}}, "values": {"mean_surface_energy_J_per_m2": 1.16, "work_function_eV": [4.6, 4.44], "mean_tensile_surface_stress_averaged_over_directions_N_per_m": 2.1, "outer_atoms_move_out_from_slab_middle_A": [{"N": -0.3}, {"Fe": {"least": -0.16, "greatest": -0.04}}], "moment_within_spheres_of_topmost_atoms_μB": [{"Fe": 2.56}, {"Fe": 2.6}], "their_moment_within_spheres_in_the_crystal_μB": [{"Fe": 2.63}, {"Fe": 2.63}]}, "ground_state": {"method": "r²SCAN", "program": "dft", "energy_above_hull_meV_per_atom": 108, "magnetic_order": "ferrimagnetic", "kind_of_order_is_decided_in_this_method": false}, "notes_on_the_results": {"notes": ["Another cut of this face gives 1.14 J/m².", "The remaining notes are on the crystal's structure and ground state.", "The magnetic order is undecided, since the lowest states are too close to rank with confidence.", "In its magnetic order, a distortion strains the crystal by up to 2.9% and shifts atoms by up to 0.07 Å, which is averaged out in the structure that is given."]}, "run_times": {"this_property": ["The learned potential PET-OMat, first guess at the structure, which DFT may not use (9 atoms): 9 s on 4 vCPUs (AMD EPYC).", "The learned potential PET-OMat, screening and relaxations of candidate slabs, 3 runs (at most 96 atoms): from 67 s (1 face) to 4.6 min (12 faces) on 16 vCPUs (AMD EPYC), summing to 6.9 min.", "r²SCAN relaxation in a fixed cell, 5 runs (spin-polarised, cell with vacuum): from 3.0 min (27 atoms, 72 k-points, 7 steps) to 6.0 min (90 atoms, 20 k-points, 7 steps) on 16 vCPUs (AMD EPYC), summing to 23 min.", "r²SCAN single point, 10 runs (spin-polarised): from 40 s (9 atoms, 2,511 k-points) to 5.5 min (90 atoms, 42 k-points, cell with vacuum) on 16 vCPUs (AMD EPYC), summing to 24 min.", "Together these used 14 vCPU-hours.", "These runs were for 5 cuts of its faces together."]}}